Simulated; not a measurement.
{"material": "amorphous Si₇₈Al₂₂ oxynitride with 62% N", "family": "silicate glasses and oxynitrides", "design": {"base": "Si", "second": "Al", "second_percent": 22, "third": null, "third_percent": 0, "fourth": null, "fourth_percent": 0, "nitrogen": 62}, "nominal_atomic_percent": {"Al": 9.01, "N": 36.62, "O": 22.44, "Si": 31.93}, "method": "One cell of this glass, which learned potentials quenched from the melt and DFT then relaxed. One cell's values scatter about the glass's. Springs kept the hot anions from pairing. So fast a quench leaves more disorder than a real glass has, and the composition may really crystallise or unmix. VASP then calculated the cells in r²SCAN+rVV10 at one k-point, without spin. A cell counts as relaxed if no force is over 0.15 eV/Å. A learned potential proposes how the ions follow a strain or a field, and directions in which it slides are pinned. That can leave one cell's modulus a fifth too high. The moduli are Voigt's averages, an upper bound. Neighbours are counted within 1.32 times the cation's usual distance to its three nearest anions, and their means are over the cations. The mean bond length averages each kind of bond's median. The formation energy is from the elements' crystals and molecules, whose runs had their own cutoff and k-meshes, with no correction. The electrons' responses are plain r²SCAN's. The spectrum is of independent electrons on a finer mesh, with the empty bands raised by HSE06's shift. Tauc's line is fitted where α is 30,000 to 200,000 per cm, and no gap is given where it ends well below the cells' lowest transitions. The index is at 633 nm, from ε∞ in a finite field, with that spectrum's dispersion.", "check_against_measurements": {"summary": "Against measurements on dense films and bulk glasses of oxides and oxynitrides, this method's mean error, and its root-mean-square error in a change, were: density 1% low and 5% (45 cases); Young's modulus 18% low and 21% (29 cases); index 1% high and 3% (34 cases); dielectric constant κ 3% low and 37% (76 cases); Tauc gap 13% low and 23% (31 cases, and 1 with no value). Over amorphous materials of all sorts, they were 1% high and 2% for 50 bond lengths, and 1% high and 13% for 53 coordination numbers. No formation energy or thermal conductivity was compared.", "properties": {"density": {"bar": "met", "least_change_taken_as_resolved": "12%"}, "Young's modulus": {"bar": "missed, with an error in a change of 21% (23% among films), against a bar of 11% and 64% for predicting no change", "least_change_taken_as_resolved": "26%"}, "refractive index": {"bar": "missed, with an error in a change of 4.1% among films, against a bar of 3.5% and 19% for predicting no change", "least_change_taken_as_resolved": "7%"}, "dielectric constant κ": {"bar": "missed, with an error in a change of 37% (45% among films), against a bar of 15% and 90% for predicting no change", "least_change_taken_as_resolved": "45%"}, "Tauc gap": {"bar": "missed, with an error in a change of 23%, against a bar of 9% and 39% for predicting no change", "least_change_taken_as_resolved": "26%"}, "mean bond length": {"bar": "missed, with an error in a change of 2.7% among films, against a bar of 2% and 22% for predicting no change", "least_change_taken_as_resolved": "4%"}, "mean coordination number": {"bar": "missed, with an error in a change of 13% (15% among films), against a bar of 10% and 69% for predicting no change", "least_change_taken_as_resolved": "17%"}}}, "atoms_in_the_cell": {"Al": 9, "N": 37, "O": 22, "Si": 32}, "density_g_per_cm3": 2.803, "youngs_modulus_gpa": 167.173, "mean_coordination": 4.024, "mean_bond_length_angstrom": 1.746, "formation_energy_ev_per_atom": -1.695, "static_dielectric_constant": 7.658, "refractive_index": 1.849, "tauc_gap_ev": 4.321, "bulk_modulus_gpa": 109.65, "shear_modulus_gpa": 67.089, "electronic_dielectric_constant": 3.336, "hse06_gap_between_levels_at_gamma_ev": 4.065, "failures": [], "structure_from_the_learned_potential": {"cubic_cell_side_angstrom": 10.611, "positions_angstrom": {"Al": [[7.909, 8.742, 6.562], [8.415, 5.037, 3.657], [5.675, 9.79, 6.63], [9.674, 7.513, 2.168], [3.065, 9.056, 8.261], [9.196, 3.753, 9.461], [2.097, 3.61, 6.512], [1.326, 4.653, 9.457], [2.93, 1.127, 7.186]], "N": [[4.053, 6.832, 1.184], [4.274, 10.516, 7.703], [6.549, 8.378, 5.177], [8.302, 9.853, 0.069], [2.08, 4.81, 5.117], [10.172, 0.586, 7.767], [0.882, 7.26, 4.954], [3.003, 7.459, 7.094], [7.436, 0.015, 6.578], [8.537, 7.184, 0.615], [6.836, 9.105, 2.207], [0.074, 8.839, 1.318], [5.61, 3.933, 1.27], [9.884, 8.476, 9.115], [4.47, 2.626, 9.492], [1.664, 0.796, 5.953], [0.295, 2.978, 6.602], [2.79, 4.635, 8.062], [7.637, 6.473, 8.787], [8.611, 4.195, 7.797], [7.192, 1.413, 1.241], [6.083, 8.239, 10.373], [0.808, 9.742, 3.88], [9.66, 4.886, 5.112], [6.667, 5.954, 3.624], [9.025, 8.286, 3.755], [8.142, 2.416, 6.084], [4.673, 6.752, 9.044], [7.278, 0.205, 3.899], [10.056, 5.478, 9.952], [3.457, 6.938, 4.133], [7.354, 3.58, 3.087], [9.658, 5.671, 2.434], [9.728, 8.799, 6.357], [8.344, 3.896, 0.461], [2.033, 6.422, 9.706], [3.696, 2.698, 6.718]], "O": [[4.891, 0.253, 2.141], [3.101, 0.836, 3.806], [1.986, 0.308, 1.594], [1.857, 6.214, 1.981], [5.773, 4.478, 7.913], [4.387, 4.349, 3.588], [2.674, 8.762, 2.372], [1.446, 9.429, 7.907], [4.885, 5.747, 5.725], [9.74, 0.795, 5.038], [6.006, 0.282, 9.779], [0.073, 0.376, 10.284], [3.443, 8.96, 9.975], [0.24, 2.991, 9.464], [6.058, 1.85, 7.701], [2.893, 4.34, 0.285], [3.495, 2.279, 1.491], [2.068, 1.37, 8.71], [7.287, 6.061, 6.286], [6.471, 8.531, 7.688], [8.141, 1.664, 9.142], [3.048, 9.265, 5.27]], "Si": [[4.218, 3.284, 0.477], [1.276, 9.589, 2.215], [5.075, 1.141, 8.793], [7.464, 9.011, 3.78], [10.37, 8.61, 4.759], [7.488, 0.678, 10.343], [8.121, 0.936, 5.172], [7.245, 5.18, 7.684], [9.159, 6.952, 9.55], [9.98, 9.539, 10.548], [3.388, 0.875, 2.219], [4.453, 7.81, 10.467], [3.065, 7.24, 2.536], [0.521, 1.344, 9.052], [0.582, 5.589, 4.894], [6.502, 0.232, 2.346], [10.484, 9.413, 7.762], [3.681, 5.332, 4.661], [3.136, 6.323, 8.354], [7.388, 8.527, 0.722], [6.231, 7.43, 8.903], [0.121, 1.299, 6.275], [6.222, 6.563, 5.133], [9.367, 3.68, 6.346], [7.186, 3.124, 1.452], [2.589, 7.702, 5.461], [7.622, 1.538, 7.502], [9.135, 5.351, 0.876], [2.682, 5.968, 0.569], [4.318, 3.628, 8.0], [5.895, 4.539, 2.935], [2.128, 10.493, 4.679]]}}, "structure_relaxed_by_dft": {"cubic_cell_side_angstrom": 10.603, "positions_angstrom": {"Al": [[7.908, 8.733, 6.571], [8.404, 5.033, 3.658], [5.674, 9.765, 6.613], [9.663, 7.513, 2.174], [3.069, 9.055, 8.242], [9.198, 3.742, 9.457], [2.092, 3.611, 6.494], [1.344, 4.622, 9.446], [2.934, 1.127, 7.164]], "N": [[4.031, 6.829, 1.177], [4.277, 10.505, 7.684], [6.532, 8.38, 5.187], [8.294, 9.84, 0.057], [2.074, 4.812, 5.102], [10.173, 0.584, 7.772], [0.88, 7.261, 4.947], [3.004, 7.454, 7.087], [7.424, 0.022, 6.578], [8.534, 7.175, 0.621], [6.835, 9.104, 2.208], [0.073, 8.825, 1.316], [5.616, 3.939, 1.257], [9.875, 8.465, 9.11], [4.456, 2.623, 9.482], [1.659, 0.786, 5.948], [0.298, 2.98, 6.584], [2.789, 4.624, 8.049], [7.632, 6.455, 8.798], [8.614, 4.196, 7.793], [7.193, 1.411, 1.237], [6.08, 8.218, 10.377], [0.795, 9.743, 3.87], [9.646, 4.886, 5.103], [6.666, 5.953, 3.623], [9.007, 8.281, 3.754], [8.124, 2.427, 6.079], [4.662, 6.75, 9.041], [7.261, 0.211, 3.903], [10.058, 5.471, 9.948], [3.459, 6.93, 4.129], [7.345, 3.575, 3.089], [9.664, 5.672, 2.445], [9.717, 8.79, 6.356], [8.355, 3.892, 0.47], [2.025, 6.409, 9.695], [3.692, 2.696, 6.692]], "O": [[4.89, 0.254, 2.137], [3.089, 0.849, 3.796], [1.991, 0.307, 1.577], [1.84, 6.199, 1.994], [5.765, 4.485, 7.909], [4.388, 4.342, 3.576], [2.666, 8.754, 2.375], [1.445, 9.402, 7.904], [4.879, 5.733, 5.716], [9.728, 0.801, 5.044], [6.004, 0.276, 9.771], [0.082, 0.373, 10.287], [3.442, 8.968, 9.959], [0.254, 2.981, 9.46], [6.041, 1.866, 7.709], [2.882, 4.338, 0.283], [3.505, 2.29, 1.499], [2.081, 1.354, 8.699], [7.277, 6.059, 6.288], [6.476, 8.522, 7.7], [8.134, 1.671, 9.134], [3.046, 9.26, 5.252]], "Si": [[4.218, 3.289, 0.471], [1.27, 9.587, 2.209], [5.062, 1.133, 8.792], [7.447, 9.001, 3.786], [10.355, 8.613, 4.756], [7.486, 0.675, 10.333], [8.107, 0.946, 5.171], [7.247, 5.174, 7.686], [9.153, 6.941, 9.547], [9.975, 9.527, 10.54], [3.387, 0.88, 2.212], [4.446, 7.813, 10.459], [3.057, 7.231, 2.538], [0.533, 1.331, 9.052], [0.575, 5.589, 4.85], [6.5, 0.239, 2.347], [10.475, 9.405, 7.76], [3.676, 5.321, 4.65], [3.133, 6.315, 8.346], [7.383, 8.518, 0.726], [6.228, 7.413, 8.904], [0.122, 1.3, 6.277], [6.214, 6.558, 5.132], [9.36, 3.685, 6.336], [7.193, 3.124, 1.451], [2.587, 7.696, 5.454], [7.602, 1.548, 7.494], [9.146, 5.345, 0.883], [2.658, 5.968, 0.573], [4.321, 3.617, 7.979], [5.895, 4.538, 2.927], [2.12, 10.488, 4.666]]}}, "run_times": ["melt and quench on the learned potential PET-MAD-S 1.6 (with VASP's single points, to correct its pressure), 6 runs (98 to 103 atoms): 5,755 to 8,914 s each on 4 vCPUs (AMD EPYC).", "r²SCAN+rVV10 relaxation in VASP, 6 runs (98 to 103 atoms): 141 to 464 s each on 16 vCPUs (AMD EPYC, Intel Xeon).", "r²SCAN response to a field in VASP, 4 runs (100 to 103 atoms): 812 to 1,146 s each on 16 vCPUs (AMD EPYC).", "r²SCAN+rVV10 force constants in VASP, 4 runs (100 to 103 atoms): 398 to 527 s each on 16 vCPUs (AMD EPYC, Intel Xeon).", "r²SCAN+rVV10 elastic constants in VASP, 6 runs (98 to 103 atoms): 512 to 840 s each on 16 vCPUs (AMD EPYC, Intel Xeon).", "HSE06 levels in VASP, 4 runs (100 to 103 atoms): 141 to 181 s each on 16 vCPUs (AMD EPYC).", "r²SCAN optical spectrum in VASP, 4 runs (100 to 103 atoms): 244 to 407 s each on 16 vCPUs (AMD EPYC, Intel Xeon)."]}